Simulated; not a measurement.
{"formula": "Ca3Al2N4", "space_group": "P2_1/c", "property": "surface energy and band edges", "of": {"face": "(1 0 0)", "termination": "Ca, with N at 0.10 Å beneath it as cut"}, "method": {"name": "r²SCAN on a slab, with HSE06 for the band edges that are marked so", "program": "dft", "known_error": "In our tests on ten faces, ionisation energies were on average 0.4 eV off in HSE06 and 0.8 in r²SCAN, and up to 1.1 and 1.7 too low (MgO), and seven faces' affinities 0.3 and 0.4 eV off on average, and up to 0.9 and 1.2; the surface energy is untested."}, "notes": ["The band edges are the crystal's own, and leave out the face's states in the gap.", "The slab is bare and stoichiometric. A learned potential (PET-OMat) chose its cut and starting positions, from which r²SCAN relaxed it, with its middle held. A reconstruction may have been missed.", "The remaining notes are on the crystal's structure and ground state.", "The gap in r²SCAN is typically 20 to 30% too narrow, by our tests."], "values": {"surface_energy_J_per_m2": 1.14, "ionisation_energy_eV": 3.78, "electron_affinity_eV": 0.94, "ionisation_energy_hse06_eV": 4.15, "electron_affinity_hse06_eV": 0.73, "gap_at_face_eV": 1.69, "filled_surface_states_above_valence_top_eV": 0.35, "empty_surface_states_below_conduction_bottom_eV": 0.8, "tensile_surface_stress_averaged_over_directions_N_per_m": 1.6, "outer_atoms_move_out_from_slab_middle_A": {"Ca": -0.11}}, "structure": {"cell": {"a": 9.542, "b": 5.779, "c": 9.525, "beta": 111.7}, "sites": [["Ca", "4e", 0.0345, 0.1532, 0.1709], ["Ca", "4e", 0.3173, 0.6199, 0.8994], ["Ca", "4e", 0.4493, 0.0954, 0.8154], ["Al", "4e", 0.1192, 0.6107, 0.1086], ["Al", "4e", 0.2414, 0.1428, 0.9886], ["N", "4e", 0.1011, 0.1017, 0.4482], ["N", "4e", 0.1994, 0.011, 0.7981], ["N", "4e", 0.2032, 0.5983, 0.6056], ["N", "4e", 0.4384, 0.2383, 0.5632]], "relaxed_in": "r²SCAN", "starting_structure": "a measured one from the Crystallography Open Database", "slab": {"atoms": 108, "thickness_A": 26.6, "surface_cell": {"a": 5.78, "b": 9.53, "gamma": 90.0}}}, "ground_state": {"method": "r²SCAN", "program": "dft", "energy_above_hull_meV_per_atom": 0, "magnetic_order": "none"}, "notes_on_the_results": {"notes": ["The cut breaks 14.5 Ca–N (2.33 to 2.41 Å) bonds per nm², besides 7.3 Ca–N (3.12 Å) contacts, for the two new faces together."]}, "run_times": {"this_property": ["The learned potential PET-OMat, first guess at the structure, which DFT may not use (36 atoms): 8 s on 4 vCPUs (AMD EPYC).", "The learned potential PET-OMat, screening and relaxations of candidate slabs, 4 runs: from 64 s (at most 128 atoms, 1 face) to 7.6 min (at most 200 atoms, 5 faces) on 16 vCPUs (AMD EPYC), summing to 17 min.", "r²SCAN relaxation in a fixed cell, 7 runs (cell with vacuum): from 33 s (72 atoms, 6 k-points, 5 steps) to 83 s (72 atoms, 6 k-points, 6 steps) on 16 vCPUs (Intel Xeon), summing to 6.0 min.", "r²SCAN single point, 13 runs: from 7 s (36 atoms, 36 k-points) to 88 s (108 atoms, 12 k-points, cell with vacuum) on 16 vCPUs (Intel Xeon), summing to 7.2 min.", "r²SCAN single point with band energies, 3 runs (108 atoms, cell with vacuum): from 98 s (12 k-points, bands at 18 k-points) to 2.8 min (9 k-points, bands at 14 k-points) on 16 vCPUs, summing to 6.4 min.", "r²SCAN single point with band energies, 2 runs (36 atoms, bands at 1 k-point): 25 s (24 k-points) and 29 s (18 k-points) on 4 vCPUs (Intel Xeon).", "HSE06 single point with band energies (36 atoms, 24 k-points, bands at 4 k-points): 36 s on 32 vCPUs (Intel Xeon).", "HSE06 single point, 3 runs (72 atoms, cell with vacuum): from 83 s to 3.0 min (both of those: 6 k-points) on 16 vCPUs, summing to 6.2 min.", "Together these used 12 vCPU-hours.", "These runs were for 4 cuts of its faces together."]}}